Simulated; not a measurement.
{"formula": "Zr3RuGa3", "space_group": "C2/m", "property": "Bader charges", "method": {"name": "r²SCAN, with Bader's analysis of the density", "program": "our DFT code", "known_error": "In our tests on over 100 crystals, our DFT code's and VASP's mean charges of an element differed by 0.01 e in the median, and by about 0.3 e at most, in perchlorates, where our DFT code's match a calculation with all the electrons."}, "notes": ["Sites are numbered by element in the order of the structure's list, and are given only where an element's atoms differ by 0.05 e or more.", "A Bader charge is not an oxidation state: in a salt it's usually smaller, and in an alloy it also counts how the atoms share the space.", "Our own script averages the atoms' charges, and gives any maximum of the density on a bond between two like atoms of a non-metal or metalloid to those atoms.", "Electrons between the atoms, as in an electride, count as an atom's unless the density has a maximum there."], "structure": {"cell": {"a": 10.301, "b": 3.97, "c": 13.406, "beta": 109.79}, "sites": [["Zr", "4i", 0.0286, 0, 0.3754], ["Zr", "4i", 0.1064, 0, 0.9224], ["Zr", "4i", 0.2416, 0, 0.2301], ["Ru", "4i", 0.2676, 0, 0.5957], ["Ga", "4i", 0.3736, 0, 0.4516], ["Ga", "4i", 0.3831, 0, 0.9263], ["Ga", "4i", 0.472, 0, 0.7716]], "relaxed_in": "r²SCAN", "starting_structure": "a calculated one from the Alexandria database"}, "values": {"mean_charges_e": {"Zr": 1.43, "Ru": -1.25, "Ga": -1.01}, "charges_of_unlike_sites_e": {"Zr1": 1.52, "Zr2": 1.34, "Zr3": 1.43, "Ga1": -0.42, "Ga2": -1.35, "Ga3": -1.27}, "mean_basin_volumes_Å3": {"Zr": 16.1, "Ru": 20.9, "Ga": 20.0}}, "ground_state": {"method": "r²SCAN", "program": "our DFT code", "energy_above_hull_meV_per_atom": 73, "magnetic_order": "none"}, "run_times": {"this_property": ["Our DFT code, r²SCAN single point with Bader charges (14 atoms, 405 k-points): 44 s on 16 vCPUs (Intel Xeon)."]}}